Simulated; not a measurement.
{"series": "exchange with a surface group, as the crystal changes (reaction: PH₃(g) + H* → PH₂* + H₂(g); face: (110); cover of the other sites: H)", "what_changes": "the crystal", "about": "These values are gathered from the members' own records, and the series may have further members that aren't given here. A pair of members is compared in the methods that have both. The methods disagree on it if two put it in opposite orders, each by more than any stated margin, and it's otherwise too close to tell if one is within that margin. Signs are counted likewise. A percentage is null where the mean size is within the margin. Agreement between methods doesn't show that they're right.", "quantities": [{"quantity": "the barrier from the lowest earlier minimum on the surface to the saddle, in eV", "methods_and_checks": ["Plane-wave PAW DFT on slabs in the DFT code, with no zero-point terms. A learned potential proposed the structures, r²SCAN+rVV10 converged them, and any other method is a single point on those. This sort of step hasn't been checked against measurements. Where 17 of our saddles' energies from the gas were set against experiments, mostly for small molecules on silicon and metals, r²SCAN+rVV10 was off by 0.38 eV on average (70% of their mean size), and too low in 16. On the same structures the error was 0.30 eV (55%) in rev-vdW-DF2, 0.28 eV (51%) in RPBE. RPBE has no dispersion term, so can put a state that dispersion binds, as it does a large adsorbed molecule, far too high. The methods' agreement is therefore also counted without it. A value “on a cluster” is a hybrid's on the slab, corrected to the named method on a cluster that is cut from it, and so isn't independent of that hybrid's."], "members": [{"member": "Ge, at a surface Ge atom", "r²SCAN+rVV10": 2.1, "CCSD(T) on a cluster": 2.52, "HSE06-D3(BJ)": 2.13, "rev-vdW-DF2": 1.94, "RPBE": 2.22, "ωB97M-V": 2.56}, {"member": "Si, at a surface Si atom", "r²SCAN+rVV10": 2.19, "CCSD(T) on a cluster": 2.58, "HSE06-D3(BJ)": 2.19, "rev-vdW-DF2": 2.1, "RPBE": 2.33, "ωB97M-V": 2.6}], "agreement": {"margin": 0.03, "all methods but CCSD(T) on a cluster and RPBE": {"on_each_member's_sign": {"agree": 2, "disagree": 0}, "on_each_pair's_order": {"agree": 1, "disagree": 0}}, "all methods": {"on_each_member's_sign": {"agree": 2, "disagree": 0}, "on_each_pair's_order": {"agree": 1, "disagree": 0}}, "HSE06-D3(BJ) against r²SCAN+rVV10": {"on_each_member's_sign": {"agree": 2, "disagree": 0}, "on_each_pair's_order": {"agree": 1, "disagree": 0}, "mean_difference": 0.015, "mean_absolute_difference_as_percent_of_the_mean_size": 0.7, "mean_absolute_difference_in_changes_between_members_as_percent_of_their_mean_size": 33.3}, "rev-vdW-DF2 against r²SCAN+rVV10": {"on_each_member's_sign": {"agree": 2, "disagree": 0}, "on_each_pair's_order": {"agree": 1, "disagree": 0}, "mean_difference": -0.125, "mean_absolute_difference_as_percent_of_the_mean_size": 5.8, "mean_absolute_difference_in_changes_between_members_as_percent_of_their_mean_size": 77.8}, "ωB97M-V against r²SCAN+rVV10": {"on_each_member's_sign": {"agree": 2, "disagree": 0}, "on_each_pair's_order": {"agree": 1, "disagree": 0}, "mean_difference": 0.435, "mean_absolute_difference_as_percent_of_the_mean_size": 20.3, "mean_absolute_difference_in_changes_between_members_as_percent_of_their_mean_size": 55.6}, "CCSD(T) on a cluster against r²SCAN+rVV10": {"on_each_member's_sign": {"agree": 2, "disagree": 0}, "on_each_pair's_order": {"agree": 1, "disagree": 0}, "mean_difference": 0.405, "mean_absolute_difference_as_percent_of_the_mean_size": 18.9, "mean_absolute_difference_in_changes_between_members_as_percent_of_their_mean_size": 33.3}, "RPBE against r²SCAN+rVV10": {"on_each_member's_sign": {"agree": 2, "disagree": 0}, "on_each_pair's_order": {"agree": 1, "disagree": 0}, "mean_difference": 0.13, "mean_absolute_difference_as_percent_of_the_mean_size": 6.1, "mean_absolute_difference_in_changes_between_members_as_percent_of_their_mean_size": 22.2}}}, {"quantity": "the largest rise on the whole way from the reactants to the products, any desorption included, in eV", "methods_and_checks": ["Plane-wave PAW DFT on slabs in the DFT code, with no zero-point terms. A learned potential proposed the structures, r²SCAN+rVV10 converged them, and any other method is a single point on those. This sort of step hasn't been checked against measurements. Where 17 of our saddles' energies from the gas were set against experiments, mostly for small molecules on silicon and metals, r²SCAN+rVV10 was off by 0.38 eV on average (70% of their mean size), and too low in 16. On the same structures the error was 0.30 eV (55%) in rev-vdW-DF2, 0.28 eV (51%) in RPBE. RPBE has no dispersion term, so can put a state that dispersion binds, as it does a large adsorbed molecule, far too high. The methods' agreement is therefore also counted without it. A value “on a cluster” is a hybrid's on the slab, corrected to the named method on a cluster that is cut from it, and so isn't independent of that hybrid's."], "members": [{"member": "Ge, at a surface Ge atom", "r²SCAN+rVV10": 2.1, "CCSD(T) on a cluster": 2.52, "HSE06-D3(BJ)": 2.13, "rev-vdW-DF2": 1.94, "RPBE": 2.29, "ωB97M-V": 2.56}, {"member": "Si, at a surface Si atom", "r²SCAN+rVV10": 2.19, "CCSD(T) on a cluster": 2.58, "HSE06-D3(BJ)": 2.19, "rev-vdW-DF2": 2.1, "RPBE": 2.41, "ωB97M-V": 2.6}], "agreement": {"margin": 0.03, "all methods but CCSD(T) on a cluster and RPBE": {"on_each_member's_sign": {"agree": 2, "disagree": 0}, "on_each_pair's_order": {"agree": 1, "disagree": 0}}, "all methods": {"on_each_member's_sign": {"agree": 2, "disagree": 0}, "on_each_pair's_order": {"agree": 1, "disagree": 0}}, "HSE06-D3(BJ) against r²SCAN+rVV10": {"on_each_member's_sign": {"agree": 2, "disagree": 0}, "on_each_pair's_order": {"agree": 1, "disagree": 0}, "mean_difference": 0.015, "mean_absolute_difference_as_percent_of_the_mean_size": 0.7, "mean_absolute_difference_in_changes_between_members_as_percent_of_their_mean_size": 33.3}, "rev-vdW-DF2 against r²SCAN+rVV10": {"on_each_member's_sign": {"agree": 2, "disagree": 0}, "on_each_pair's_order": {"agree": 1, "disagree": 0}, "mean_difference": -0.125, "mean_absolute_difference_as_percent_of_the_mean_size": 5.8, "mean_absolute_difference_in_changes_between_members_as_percent_of_their_mean_size": 77.8}, "ωB97M-V against r²SCAN+rVV10": {"on_each_member's_sign": {"agree": 2, "disagree": 0}, "on_each_pair's_order": {"agree": 1, "disagree": 0}, "mean_difference": 0.435, "mean_absolute_difference_as_percent_of_the_mean_size": 20.3, "mean_absolute_difference_in_changes_between_members_as_percent_of_their_mean_size": 55.6}, "CCSD(T) on a cluster against r²SCAN+rVV10": {"on_each_member's_sign": {"agree": 2, "disagree": 0}, "on_each_pair's_order": {"agree": 1, "disagree": 0}, "mean_difference": 0.405, "mean_absolute_difference_as_percent_of_the_mean_size": 18.9, "mean_absolute_difference_in_changes_between_members_as_percent_of_their_mean_size": 33.3}, "RPBE against r²SCAN+rVV10": {"on_each_member's_sign": {"agree": 2, "disagree": 0}, "on_each_pair's_order": {"agree": 1, "disagree": 0}, "mean_difference": 0.205, "mean_absolute_difference_as_percent_of_the_mean_size": 9.6, "mean_absolute_difference_in_changes_between_members_as_percent_of_their_mean_size": 33.3}}}, {"quantity": "the saddle's energy from the gas, in eV", "methods_and_checks": ["Plane-wave PAW DFT on slabs in the DFT code, with no zero-point terms. A learned potential proposed the structures, r²SCAN+rVV10 converged them, and any other method is a single point on those. This sort of step hasn't been checked against measurements. Where 17 of our saddles' energies from the gas were set against experiments, mostly for small molecules on silicon and metals, r²SCAN+rVV10 was off by 0.38 eV on average (70% of their mean size), and too low in 16. On the same structures the error was 0.30 eV (55%) in rev-vdW-DF2, 0.28 eV (51%) in RPBE. RPBE has no dispersion term, so can put a state that dispersion binds, as it does a large adsorbed molecule, far too high. The methods' agreement is therefore also counted without it. A value “on a cluster” is a hybrid's on the slab, corrected to the named method on a cluster that is cut from it, and so isn't independent of that hybrid's."], "members": [{"member": "Ge, at a surface Ge atom", "r²SCAN+rVV10": 1.95, "CCSD(T) on a cluster": 2.35, "HSE06-D3(BJ)": 1.92, "rev-vdW-DF2": 1.79, "RPBE": 2.29, "ωB97M-V": 2.38}, {"member": "Si, at a surface Si atom", "r²SCAN+rVV10": 2.05, "CCSD(T) on a cluster": 2.41, "HSE06-D3(BJ)": 1.99, "rev-vdW-DF2": 1.95, "RPBE": 2.41, "ωB97M-V": 2.43}], "agreement": {"margin": 0.03, "all methods but CCSD(T) on a cluster and RPBE": {"on_each_member's_sign": {"agree": 2, "disagree": 0}, "on_each_pair's_order": {"agree": 1, "disagree": 0}}, "all methods": {"on_each_member's_sign": {"agree": 2, "disagree": 0}, "on_each_pair's_order": {"agree": 1, "disagree": 0}}, "HSE06-D3(BJ) against r²SCAN+rVV10": {"on_each_member's_sign": {"agree": 2, "disagree": 0}, "on_each_pair's_order": {"agree": 1, "disagree": 0}, "mean_difference": -0.045, "mean_absolute_difference_as_percent_of_the_mean_size": 2.2, "mean_absolute_difference_in_changes_between_members_as_percent_of_their_mean_size": 30.0}, "rev-vdW-DF2 against r²SCAN+rVV10": {"on_each_member's_sign": {"agree": 2, "disagree": 0}, "on_each_pair's_order": {"agree": 1, "disagree": 0}, "mean_difference": -0.13, "mean_absolute_difference_as_percent_of_the_mean_size": 6.5, "mean_absolute_difference_in_changes_between_members_as_percent_of_their_mean_size": 60.0}, "ωB97M-V against r²SCAN+rVV10": {"on_each_member's_sign": {"agree": 2, "disagree": 0}, "on_each_pair's_order": {"agree": 1, "disagree": 0}, "mean_difference": 0.405, "mean_absolute_difference_as_percent_of_the_mean_size": 20.3, "mean_absolute_difference_in_changes_between_members_as_percent_of_their_mean_size": 50.0}, "CCSD(T) on a cluster against r²SCAN+rVV10": {"on_each_member's_sign": {"agree": 2, "disagree": 0}, "on_each_pair's_order": {"agree": 1, "disagree": 0}, "mean_difference": 0.38, "mean_absolute_difference_as_percent_of_the_mean_size": 19.0, "mean_absolute_difference_in_changes_between_members_as_percent_of_their_mean_size": 40.0}, "RPBE against r²SCAN+rVV10": {"on_each_member's_sign": {"agree": 2, "disagree": 0}, "on_each_pair's_order": {"agree": 1, "disagree": 0}, "mean_difference": 0.35, "mean_absolute_difference_as_percent_of_the_mean_size": 17.5, "mean_absolute_difference_in_changes_between_members_as_percent_of_their_mean_size": 20.0}}}, {"quantity": "the adsorption energy, in eV", "methods_and_checks": ["Plane-wave PAW DFT on slabs in the DFT code, with no zero-point terms. A learned potential proposed the structures, r²SCAN+rVV10 converged them, and any other method is a single point on those. This sort of step hasn't been checked against measurements. Where 17 of our saddles' energies from the gas were set against experiments, mostly for small molecules on silicon and metals, r²SCAN+rVV10 was off by 0.38 eV on average (70% of their mean size), and too low in 16. On the same structures the error was 0.30 eV (55%) in rev-vdW-DF2, 0.28 eV (51%) in RPBE. RPBE has no dispersion term, so can put a state that dispersion binds, as it does a large adsorbed molecule, far too high. The methods' agreement is therefore also counted without it. A value “on a cluster” is a hybrid's on the slab, corrected to the named method on a cluster that is cut from it, and so isn't independent of that hybrid's."], "members": [{"member": "Ge, at a surface Ge atom", "r²SCAN+rVV10": -0.15, "CCSD(T) on a cluster": -0.17, "HSE06-D3(BJ)": -0.21, "rev-vdW-DF2": -0.15, "RPBE": 0.07, "ωB97M-V": -0.18}, {"member": "Si, at a surface Si atom", "r²SCAN+rVV10": -0.14, "CCSD(T) on a cluster": -0.17, "HSE06-D3(BJ)": -0.2, "rev-vdW-DF2": -0.15, "RPBE": 0.07, "ωB97M-V": -0.17}], "agreement": {"margin": 0.03, "all methods but CCSD(T) on a cluster and RPBE": {"on_each_member's_sign": {"agree": 2, "disagree": 0}, "on_each_pair's_order": {"agree": 0, "disagree": 0, "too_close_to_tell": 1}}, "all methods": {"on_each_member's_sign": {"agree": 0, "disagree": 2}, "on_each_pair's_order": {"agree": 0, "disagree": 0, "too_close_to_tell": 1}}, "HSE06-D3(BJ) against r²SCAN+rVV10": {"on_each_member's_sign": {"agree": 2, "disagree": 0}, "on_each_pair's_order": {"agree": 0, "disagree": 0, "too_close_to_tell": 1}, "mean_difference": -0.06, "mean_absolute_difference_as_percent_of_the_mean_size": 41.4, "mean_absolute_difference_in_changes_between_members_as_percent_of_their_mean_size": null}, "rev-vdW-DF2 against r²SCAN+rVV10": {"on_each_member's_sign": {"agree": 2, "disagree": 0}, "on_each_pair's_order": {"agree": 0, "disagree": 0, "too_close_to_tell": 1}, "mean_difference": -0.005, "mean_absolute_difference_as_percent_of_the_mean_size": 3.4, "mean_absolute_difference_in_changes_between_members_as_percent_of_their_mean_size": null}, "ωB97M-V against r²SCAN+rVV10": {"on_each_member's_sign": {"agree": 2, "disagree": 0}, "on_each_pair's_order": {"agree": 0, "disagree": 0, "too_close_to_tell": 1}, "mean_difference": -0.03, "mean_absolute_difference_as_percent_of_the_mean_size": 20.7, "mean_absolute_difference_in_changes_between_members_as_percent_of_their_mean_size": null}, "CCSD(T) on a cluster against r²SCAN+rVV10": {"on_each_member's_sign": {"agree": 2, "disagree": 0}, "on_each_pair's_order": {"agree": 0, "disagree": 0, "too_close_to_tell": 1}, "mean_difference": -0.025, "mean_absolute_difference_as_percent_of_the_mean_size": 17.2, "mean_absolute_difference_in_changes_between_members_as_percent_of_their_mean_size": null}, "RPBE against r²SCAN+rVV10": {"on_each_member's_sign": {"agree": 0, "disagree": 2}, "on_each_pair's_order": {"agree": 0, "disagree": 0, "too_close_to_tell": 1}, "mean_difference": 0.215, "mean_absolute_difference_as_percent_of_the_mean_size": 148.3, "mean_absolute_difference_in_changes_between_members_as_percent_of_their_mean_size": null}}}, {"quantity": "the reaction energy, in eV", "methods_and_checks": ["Plane-wave PAW DFT on slabs in the DFT code, with no zero-point terms. A learned potential proposed the structures, r²SCAN+rVV10 converged them, and any other method is a single point on those. This sort of step hasn't been checked against measurements. Where 17 of our saddles' energies from the gas were set against experiments, mostly for small molecules on silicon and metals, r²SCAN+rVV10 was off by 0.38 eV on average (70% of their mean size), and too low in 16. On the same structures the error was 0.30 eV (55%) in rev-vdW-DF2, 0.28 eV (51%) in RPBE. RPBE has no dispersion term, so can put a state that dispersion binds, as it does a large adsorbed molecule, far too high. The methods' agreement is therefore also counted without it. A value “on a cluster” is a hybrid's on the slab, corrected to the named method on a cluster that is cut from it, and so isn't independent of that hybrid's."], "members": [{"member": "Ge, at a surface Ge atom", "r²SCAN+rVV10": -0.3, "CCSD(T) on a cluster": -0.28, "HSE06-D3(BJ)": -0.38, "rev-vdW-DF2": -0.33, "RPBE": -0.01, "ωB97M-V": -0.24}, {"member": "Si, at a surface Si atom", "r²SCAN+rVV10": -0.17, "CCSD(T) on a cluster": -0.14, "HSE06-D3(BJ)": -0.26, "rev-vdW-DF2": -0.19, "RPBE": 0.15, "ωB97M-V": -0.11}], "agreement": {"margin": 0.03, "all methods but CCSD(T) on a cluster and RPBE": {"on_each_member's_sign": {"agree": 2, "disagree": 0}, "on_each_pair's_order": {"agree": 1, "disagree": 0}}, "all methods": {"on_each_member's_sign": {"agree": 0, "disagree": 1, "too_close_to_tell": 1}, "on_each_pair's_order": {"agree": 1, "disagree": 0}}, "HSE06-D3(BJ) against r²SCAN+rVV10": {"on_each_member's_sign": {"agree": 2, "disagree": 0}, "on_each_pair's_order": {"agree": 1, "disagree": 0}, "mean_difference": -0.085, "mean_absolute_difference_as_percent_of_the_mean_size": 36.2, "mean_absolute_difference_in_changes_between_members_as_percent_of_their_mean_size": 7.7}, "rev-vdW-DF2 against r²SCAN+rVV10": {"on_each_member's_sign": {"agree": 2, "disagree": 0}, "on_each_pair's_order": {"agree": 1, "disagree": 0}, "mean_difference": -0.025, "mean_absolute_difference_as_percent_of_the_mean_size": 10.6, "mean_absolute_difference_in_changes_between_members_as_percent_of_their_mean_size": 7.7}, "ωB97M-V against r²SCAN+rVV10": {"on_each_member's_sign": {"agree": 2, "disagree": 0}, "on_each_pair's_order": {"agree": 1, "disagree": 0}, "mean_difference": 0.06, "mean_absolute_difference_as_percent_of_the_mean_size": 25.5, "mean_absolute_difference_in_changes_between_members_as_percent_of_their_mean_size": 0.0}, "CCSD(T) on a cluster against r²SCAN+rVV10": {"on_each_member's_sign": {"agree": 2, "disagree": 0}, "on_each_pair's_order": {"agree": 1, "disagree": 0}, "mean_difference": 0.025, "mean_absolute_difference_as_percent_of_the_mean_size": 10.6, "mean_absolute_difference_in_changes_between_members_as_percent_of_their_mean_size": 7.7}, "RPBE against r²SCAN+rVV10": {"on_each_member's_sign": {"agree": 0, "disagree": 1, "too_close_to_tell": 1}, "on_each_pair's_order": {"agree": 1, "disagree": 0}, "mean_difference": 0.305, "mean_absolute_difference_as_percent_of_the_mean_size": 129.8, "mean_absolute_difference_in_changes_between_members_as_percent_of_their_mean_size": 23.1}}}]}